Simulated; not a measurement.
{"formula": "Ni21Pt2B6", "space_group": "Fm-3m", "property": "magnetocrystalline anisotropy and orbital moments", "method": {"name": "r²SCAN with spin–orbit coupling, by second variation with a local stand-in for r²SCAN's exchange–correlation kernel in the spins' response", "program": "dft", "known_error": "We haven't tested its orbital moments against measurements."}, "notes": ["Orbital moments are means over a site's atoms, within atomic spheres, in second variation, and positive where parallel to the atom's spin.", "The finest k-mesh has 125 points, with 158 empty bands and a smearing of 0.1 eV.", "An element's sites are numbered as they come in the structure.", "The remaining notes are on the crystal's structure and ground state.", "r²SCAN can give a metal moments that are too large, or that the real one lacks, and can choose the wrong order."], "values": {"anisotropy_constant_MJ_per_m3": null, "spin_magnetisation_T": 0.13, "orbital_moments_μB": {"spins along a": {"Ni1": 0.058, "Ni3": 0.01, "Pt": 0.036}}}, "structure": {"cell": {"a": 10.427}, "sites": [["Ni", "4a", 0, 0, 0], ["Ni", "32f", 0.3843, 0.3843, 0.3843], ["Ni", "48h", 0, 0.169, 0.169], ["Pt", "8c", 0.25, 0.25, 0.25], ["B", "24e", 0.2732, 0, 0]], "relaxed_in": "r²SCAN", "starting_structure": "a calculated one from the Alexandria database"}, "ground_state": {"method": "r²SCAN", "program": "dft", "energy_above_hull_meV_per_atom": 27, "magnetic_order": "ferromagnetic"}, "notes_on_the_results": {"notes": ["Spin–orbit coupling is added to the collinear state by second variation. In r²SCAN the spin moments within atomic spheres are Ni1 0.77, Ni3 0.21, Pt 0.05 μB.", "The crystal and its order are cubic, so to second order in the coupling no direction is favoured. The fourth-order constant that is left isn't calculated. In a metal it is usually some hundredths of a MJ/m³, but can be much more where an atom has a large orbital moment."]}, "run_times": {"this_property": ["r²SCAN single point with force-theorem magnetic anisotropy (29 atoms, 5×5×5 k-mesh, spin-polarised): 77 s on 16 vCPUs (Intel Xeon)."]}}